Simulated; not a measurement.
{"formula": "Sc3Zr2Ni2", "space_group": "C2/m", "property": "magnetic moments under pressure", "method": {"name": "r²SCAN, from cells of slightly less and more volume with the shape and atoms relaxed, at 0 K", "program": "dft", "known_error": "In our tests of r²SCAN on three strongly magnetic metals, the net moment's fall with pressure was within 12% of the measured one in two of them, but three times too small in YFe₂, and in 29 crystals whose d ln m/d ln V was 1 or more, another meta-GGA found no magnetic order in half, and typically differed by a factor of two in the rest."}, "caution": "The crystal's structure or ground state is in some doubt; see the notes after the results.", "structure": {"cell": {"a": 11.231, "b": 3.259, "c": 8.336, "beta": 115.57}, "sites": [["Sc", "2a", 0, 0, 0], ["Sc", "4i", 0.1131, 0, 0.4339], ["Zr", "4i", 0.3371, 0, 0.1832], ["Ni", "4i", 0.3263, 0, 0.7667]], "relaxed_in": "r²SCAN", "starting_structure": "a calculated one from the Alexandria database"}, "values": {"log_moment_slope_with_log_volume": 2.11, "hydrostatic_bulk_modulus_GPa": 85.0}, "ground_state": {"method": "r²SCAN", "program": "dft", "energy_above_hull_meV_per_atom": 50, "magnetic_order": "antiferromagnetic", "kind_of_order_is_decided_in_this_method": false}, "notes_on_the_results": {"notes": ["With 2% less and more volume (steps of 0.02 in ln V), and the shape and atoms relaxed, in the same magnetic order, the pressure changes by +1.76 and −1.64 GPa, which is a bulk modulus of 85.0 GPa. Each 1% of volume changes a by 0.27%, b by 0.37% and c by 0.29%, and the angles too.", "The integral of the spin density's size, which is 0.21 μB per atom, changes by −4.71% when squeezed and by +3.75% when stretched, so d ln m/d ln V is 2.11.", "The remaining notes are on the crystal's structure and ground state.", "The magnetic order is undecided, since the lowest states are too close to rank with confidence. DFT often gives a metal weak moments that the real one lacks, so this one's may not be real."]}, "run_times": {"this_property": ["r²SCAN relaxation in a fixed cell, 9 runs (14 atoms, 405 k-points, spin-polarised): from 46 s (2 steps) to 1.9 min (4 steps) on 16 vCPUs (AMD EPYC), summing to 12 min."]}}